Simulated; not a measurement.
{"formula": "YScO3", "space_group": "Imma", "property": "core-level shift in X-ray photoemission", "of": {"line": "Y 3d", "reference": "yttrium, in space group 194"}, "method": {"name": "r²SCAN without spin–orbit coupling, with a core electron taken out of one atom in a supercell of 80 atoms, and the valence electrons relaxed (ΔSCF). Our own script subtracts the reference crystal's result", "program": "VASP 6.6.1, with our DFT code and pydefect 0.10.1 for a charged supercell's images", "known_error": "In our tests on 16 lines of oxides with a gap, 11 shifts were 0.4 to 1.5 eV above the measured ones, by 1.1 on average, and the others, which were Ti's and those of the narrow-gap Bi₂O₂Se, were up to 0.8 below them."}, "notes": ["The hole leaves the supercell charged. The screening part includes a correction of +0.48 eV for its periodic images, with the electrons' permittivity of 4.2 to 4.5 that our DFT code gives in r²SCAN.", "Counted from the valence band's top, as the known error's measurements of such crystals are too, a shift tells as much of that top as of the atom's charge. Counted from the Fermi level, as most spectra are, the line would lie higher by up to that top's real distance from the conduction band. The top is r²SCAN's, whose error differs between kinds of state, so a small shift between two crystals with unlike tops may be the functional's.", "A positive shift is a higher binding energy than the reference's. The initial-state part is from the level's depth in the ground state, and the screening part is positive where the hole is screened less well than in the reference. Satellites, vibrations and surfaces are left out.", "The level's depth is from the crystal's own cell, and the screening part from two runs of the supercell with the same settings, with the hole and without. There the hole's atom is a species of its own, and the others may have softer PAW files.", "The reference was calculated at its measured structure.", "The remaining notes are on the crystal's structure and ground state.", "The gap in r²SCAN is typically 20 to 30% too narrow, by our tests."], "caution": "The crystal's structure or ground state is in some doubt; see the notes after the results.", "values": {"binding_energy_from_the_valence_band_top_eV": 155.65, "binding_energy_shift_eV": -0.15, "initial_state_part_eV": -2.35, "screening_part_eV": 2.21, "counted_from": "the valence band's top", "reference_counted_from": "the Fermi level"}, "structure": {"cell": {"a": 5.605, "b": 8.101, "c": 5.509}, "sites": [["Y", "4e", 0, 0.25, 0.4657], ["Sc", "4a", 0, 0, 0], ["O", "4e", 0, 0.25, 0.8648], ["O", "8g", 0.25, 0.0775, 0.25]], "relaxed_in": "r²SCAN", "starting_structure": "a calculated one from the Alexandria database"}, "ground_state": {"method": "r²SCAN", "program": "our DFT code", "energy_above_hull_meV_per_atom": 83, "magnetic_order": "none"}, "notes_on_the_results": {"notes": ["The remaining notes are on the crystal's structure and ground state.", "Another structure of this formula, one from the Materials Project in space group Pnma, lies 67 meV per atom below the crystal."]}, "run_times": {"this_property": ["Our DFT code, r²SCAN DFPT permittivity and Born charges with their ground state (10 atoms, 72 k-points, further k-points of its own for the field's response): 16 s on 16 vCPUs (Intel Xeon).", "pydefect, image-charge correction: 1 s on 4 vCPUs (Intel Xeon).", "Its runs, timed or not, include those on its reference."]}}